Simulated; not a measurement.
{"formula": "TaFe6Al5", "space_group": "P2/m", "property": "Bader charges", "method": {"name": "r²SCAN, with Bader's analysis of the density", "program": "our DFT code", "known_error": "In our tests on over 100 crystals, our DFT code's and VASP's mean charges of an element differed by 0.01 e in the median, and by about 0.3 e at most, in perchlorates, where our DFT code's match a calculation with all the electrons."}, "notes": ["Sites are numbered by element in the order of the structure's list, and are given only where an element's atoms differ by 0.05 e or more.", "A Bader charge is not an oxidation state: in a salt it's usually smaller, and in an alloy it also counts how the atoms share the space.", "Our own script averages the atoms' charges, and gives any maximum of the density on a bond between two like atoms of a non-metal or metalloid to those atoms.", "Electrons between the atoms, as in an electride, count as an atom's unless the density has a maximum there.", "The values leave out spin–orbit coupling.", "The remaining notes are on the crystal's structure and ground state.", "r²SCAN puts the magnetic metals Cr, Fe and Co too low in energy beside many of their compounds, so one that has been made can seem unstable, most of all where that element is among its competing phases.", "r²SCAN can give a metal moments that are too large, or that the real one lacks, and can choose the wrong order."], "values": {"mean_charges_e": {"Ta": 0.81, "Fe": -1.46, "Al": 1.59}, "charges_of_unlike_sites_e": {"Fe1": -1.75, "Fe2": -1.32, "Al1": 1.48, "Al2": 1.63, "Al3": 1.6}, "mean_basin_volumes_Å3": {"Ta": 14.2, "Fe": 17.1, "Al": 6.9}}, "structure": {"cell": {"a": 4.134, "b": 5.887, "c": 6.462, "beta": 106.21}, "sites": [["Ta", "1a", 0, 0, 0], ["Fe", "2j", 0.5, 0.2523, 0], ["Fe", "4o", 0.1412, 0.2531, 0.3493], ["Al", "1b", 0, 0.5, 0], ["Al", "2m", 0.3628, 0, 0.6758], ["Al", "2n", 0.3677, 0.5, 0.6799]], "relaxed_in": "r²SCAN", "starting_structure": "a calculated one from the Alexandria database"}, "ground_state": {"method": "r²SCAN", "program": "our DFT code", "energy_above_hull_meV_per_atom": 72, "magnetic_order": "antiferromagnetic"}, "notes_on_the_results": {"notes": ["The remaining notes are on the crystal's structure and ground state.", "The crystal's relaxation began in space group Cmmm with 12 atoms in the primitive cell, and didn't keep that symmetry."]}, "run_times": {"this_property": ["Our DFT code, r²SCAN single point with Bader charges (24 atoms, 288 k-points, spin-polarised): 98 s on 16 vCPUs (AMD EPYC)."]}}